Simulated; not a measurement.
{"series": "Quadrupole couplings: oxygen vacancies in amorphous In–Ga–Zn oxides with In:Zn = 2:1", "what_changes": "Ga's share of the cations, and the rate of cooling where the members' names differ in it", "about": "These values are gathered from the members' own records, and the series may have further members that aren't given here. A pair of members is compared in the methods that have both. The methods disagree on it if two put it in opposite orders, each by more than any stated margin, and it's otherwise too close to tell if one is within that margin. Signs are counted likewise. A percentage is null where the mean size is within the margin. Agreement between methods doesn't show that they're right.", "quantities": [{"quantity": "the mean over a film of the size of ¹¹⁵In's C_Q at a metal with a share of the trapped electrons at charge 0, in MHz", "methods_and_checks": ["Plane-wave PAW DFT in VASP 6.6.1, with the potentials In_d, Ga_d_GW, Zn, O and H, at 450 eV, in a periodic amorphous cell of about 72 metal atoms, made self-consistent at the one k-point (¼, ¼, ¼). Each run begins with a rough one in PBEsol, which in a charged cell gives a BRMIX warning, as it starts from neutral atoms. Every run is a single point at a structure that r²SCAN relaxed in our DFT code, in a cell that a learned potential had quenched. A defect's structure is a minimum from a search about one site. It needn't be the lowest there, nor its charge the stable one. The cell has one defect for about 100 O, and a uniform background cancels any charge. Its O are matched to the perfect film's by the least movement, which also names any vacant site, and a distance from the defect is from the nearest of that site and its H. r²SCAN and LAK are meta-GGAs, and HSE06 is a screened hybrid. A quadrupole coupling, as NMR sees it, is C_Q = eQV_zz/h, where V_zz is the largest principal value in size of the electric field gradient at the nucleus, with the atoms at rest and no spin. η is that tensor's asymmetry, from 0 to 1, and near 1 the sign of C_Q means little. Q is 2.85783 for ²H, −25.58 for ¹⁷O, 772 for ¹¹⁵In, 107 for ⁷¹Ga and 122 for ⁶⁷Zn, in mb (Pyykkö, Mol. Phys. 116, 1328, 2018), the last good to 8%. The cores are frozen, so their polarisation is left out. The atoms described are any H, any hydroxyl's O, the nearest metal to any H on metal and, where electrons are trapped, the nearby metal or pair of metals whose spheres gain most s electrons in r²SCAN. Beside an H, those must also match the metals that hold the electrons in our DFT code. If that leaves no O or no metal, the most changed one is added, which is that within 4 Å whose 1s level the defect moves most, up or down. In, Ga and Zn count as bonded to O within 2.65, 2.35 and 2.5 Å, and to H within 2.45, 2.2 and 2.25, and H to O within 1.3. Against PySCF's r²SCAN with all electrons in 11 small molecules, the gradients at In, Ga and Zn were on average 10 to 12% too small with the usual potentials, and 2 to 4% with semicore ones, which free the next s and p shells. With either they were about 4% too small at O, and 3% too large at H. In four cells of amorphous InGaZnO₄, semicore potentials raised In's by 10%, Ga's by 9% and Zn's by 4%. No value here is corrected for that. In five defects' cells with the usual potentials, a cutoff of 600 eV or four k-points moved an element's in r²SCAN by under 1% on average. No larger cell was tried, and no second code has repeated a film. Against seven measured couplings of Zn, Ga and O in crystalline oxides and hydroxides, r²SCAN's median miss was 20%, which misses our bar of 15%, LAK's 20% and HSE06's 18%. r²SCAN's were 20 to 26% too small at three Ga, 43% at the one Zn, and up to 17% too large at three O. With semicore potentials, which we tried afterwards, its median miss was 18%. We found none at In or H, or in a film. Sites with no such form, which can be most of them, give no value. Two sites that lead to one form count once, and a quantity is over those that have it in all its methods. The methods share their atoms, so they can agree on a difference that is only the sample's scatter."], "members": [{"member": "In:Ga:Zn = 2:0:1, cooled at 30 K/ps", "note": "Over 33 values, with a standard error of about 14. In 13, the form is shallow in r²SCAN, and may ionise in a larger cell. In 9, the form leaves a lasting rearrangement of the film. In 4, the form relaxes to another structure in HSE06.", "r²SCAN": 213.0, "LAK": 221.0, "HSE06": 228.0}, {"member": "In:Ga:Zn = 2:1:1, cooled at 10 K/ps", "note": "Over 35 values, with a standard error of about 13. In 7, the form leaves a lasting rearrangement of the film. In 3, the form is shallow in r²SCAN, and may ionise in a larger cell. In 1, the form lies over another that a wider search found at its site.", "r²SCAN": 237.0, "LAK": 243.0, "HSE06": 252.0}, {"member": "In:Ga:Zn = 2:3:1, cooled at 10 K/ps", "note": "Over 26 values, with a standard error of about 17. In 1, the form is shallow in r²SCAN, and may ionise in a larger cell. In 2, the form leaves a lasting rearrangement of the film.", "r²SCAN": 247.0, "LAK": 254.0, "HSE06": 264.0}], "agreement": {"margin": 23.0, "all methods": {"on_each_member's_sign": {"agree": 3, "disagree": 0}, "on_each_pair's_order": {"agree": 1, "disagree": 0, "too_close_to_tell": 2}}, "LAK against r²SCAN": {"on_each_member's_sign": {"agree": 3, "disagree": 0}, "on_each_pair's_order": {"agree": 1, "disagree": 0, "too_close_to_tell": 2}, "mean_difference": 7.0, "mean_absolute_difference_as_percent_of_the_mean_size": 3.0, "mean_absolute_difference_in_changes_between_members_as_percent_of_their_mean_size": null}, "HSE06 against r²SCAN": {"on_each_member's_sign": {"agree": 3, "disagree": 0}, "on_each_pair's_order": {"agree": 2, "disagree": 0, "too_close_to_tell": 1}, "mean_difference": 15.7, "mean_absolute_difference_as_percent_of_the_mean_size": 6.7, "mean_absolute_difference_in_changes_between_members_as_percent_of_their_mean_size": null}}}, {"quantity": "the mean over a film of the size of ¹¹⁵In's C_Q at the most changed metal within 4 Å at charge +2, in MHz", "methods_and_checks": ["Plane-wave PAW DFT in VASP 6.6.1, with the potentials In_d, Ga_d_GW, Zn, O and H, at 450 eV, in a periodic amorphous cell of about 72 metal atoms, made self-consistent at the one k-point (¼, ¼, ¼). Each run begins with a rough one in PBEsol, which in a charged cell gives a BRMIX warning, as it starts from neutral atoms. Every run is a single point at a structure that r²SCAN relaxed in our DFT code, in a cell that a learned potential had quenched. A defect's structure is a minimum from a search about one site. It needn't be the lowest there, nor its charge the stable one. The cell has one defect for about 100 O, and a uniform background cancels any charge. Its O are matched to the perfect film's by the least movement, which also names any vacant site, and a distance from the defect is from the nearest of that site and its H. r²SCAN and LAK are meta-GGAs, and HSE06 is a screened hybrid. A quadrupole coupling, as NMR sees it, is C_Q = eQV_zz/h, where V_zz is the largest principal value in size of the electric field gradient at the nucleus, with the atoms at rest and no spin. η is that tensor's asymmetry, from 0 to 1, and near 1 the sign of C_Q means little. Q is 2.85783 for ²H, −25.58 for ¹⁷O, 772 for ¹¹⁵In, 107 for ⁷¹Ga and 122 for ⁶⁷Zn, in mb (Pyykkö, Mol. Phys. 116, 1328, 2018), the last good to 8%. The cores are frozen, so their polarisation is left out. The atoms described are any H, any hydroxyl's O, the nearest metal to any H on metal and, where electrons are trapped, the nearby metal or pair of metals whose spheres gain most s electrons in r²SCAN. Beside an H, those must also match the metals that hold the electrons in our DFT code. If that leaves no O or no metal, the most changed one is added, which is that within 4 Å whose 1s level the defect moves most, up or down. In, Ga and Zn count as bonded to O within 2.65, 2.35 and 2.5 Å, and to H within 2.45, 2.2 and 2.25, and H to O within 1.3. Against PySCF's r²SCAN with all electrons in 11 small molecules, the gradients at In, Ga and Zn were on average 10 to 12% too small with the usual potentials, and 2 to 4% with semicore ones, which free the next s and p shells. With either they were about 4% too small at O, and 3% too large at H. In four cells of amorphous InGaZnO₄, semicore potentials raised In's by 10%, Ga's by 9% and Zn's by 4%. No value here is corrected for that. In five defects' cells with the usual potentials, a cutoff of 600 eV or four k-points moved an element's in r²SCAN by under 1% on average. No larger cell was tried, and no second code has repeated a film. Against seven measured couplings of Zn, Ga and O in crystalline oxides and hydroxides, r²SCAN's median miss was 20%, which misses our bar of 15%, LAK's 20% and HSE06's 18%. r²SCAN's were 20 to 26% too small at three Ga, 43% at the one Zn, and up to 17% too large at three O. With semicore potentials, which we tried afterwards, its median miss was 18%. We found none at In or H, or in a film. Sites with no such form, which can be most of them, give no value. Two sites that lead to one form count once, and a quantity is over those that have it in all its methods. The methods share their atoms, so they can agree on a difference that is only the sample's scatter."], "members": [{"member": "In:Ga:Zn = 2:0:1, cooled at 30 K/ps", "note": "Over 24 values, with a standard error of about 15. In 5, the form lies over another that a wider search found at its site. In 9, the form leaves a lasting rearrangement of the film. In 1, the form relaxes to another structure in HSE06.", "r²SCAN": 250.0, "LAK": 247.0, "HSE06": 265.0}, {"member": "In:Ga:Zn = 2:1:1, cooled at 10 K/ps", "note": "Over 17 values, with a standard error of about 24. In 6, the form leaves a lasting rearrangement of the film. In 1, the form lies over another that a wider search found at its site.", "r²SCAN": 284.0, "LAK": 280.0, "HSE06": 300.0}, {"member": "In:Ga:Zn = 2:3:1, cooled at 10 K/ps", "note": "Over 14 values, with a standard error of about 32. In 5, the form leaves a lasting rearrangement of the film. In 4, the form lies over another that a wider search found at its site."}]}, {"quantity": "the mean over a film of the size of ¹⁷O's C_Q at the most changed O within 4 Å at charge +2, in MHz", "methods_and_checks": ["Plane-wave PAW DFT in VASP 6.6.1, with the potentials In_d, Ga_d_GW, Zn, O and H, at 450 eV, in a periodic amorphous cell of about 72 metal atoms, made self-consistent at the one k-point (¼, ¼, ¼). Each run begins with a rough one in PBEsol, which in a charged cell gives a BRMIX warning, as it starts from neutral atoms. Every run is a single point at a structure that r²SCAN relaxed in our DFT code, in a cell that a learned potential had quenched. A defect's structure is a minimum from a search about one site. It needn't be the lowest there, nor its charge the stable one. The cell has one defect for about 100 O, and a uniform background cancels any charge. Its O are matched to the perfect film's by the least movement, which also names any vacant site, and a distance from the defect is from the nearest of that site and its H. r²SCAN and LAK are meta-GGAs, and HSE06 is a screened hybrid. A quadrupole coupling, as NMR sees it, is C_Q = eQV_zz/h, where V_zz is the largest principal value in size of the electric field gradient at the nucleus, with the atoms at rest and no spin. η is that tensor's asymmetry, from 0 to 1, and near 1 the sign of C_Q means little. Q is 2.85783 for ²H, −25.58 for ¹⁷O, 772 for ¹¹⁵In, 107 for ⁷¹Ga and 122 for ⁶⁷Zn, in mb (Pyykkö, Mol. Phys. 116, 1328, 2018), the last good to 8%. The cores are frozen, so their polarisation is left out. The atoms described are any H, any hydroxyl's O, the nearest metal to any H on metal and, where electrons are trapped, the nearby metal or pair of metals whose spheres gain most s electrons in r²SCAN. Beside an H, those must also match the metals that hold the electrons in our DFT code. If that leaves no O or no metal, the most changed one is added, which is that within 4 Å whose 1s level the defect moves most, up or down. In, Ga and Zn count as bonded to O within 2.65, 2.35 and 2.5 Å, and to H within 2.45, 2.2 and 2.25, and H to O within 1.3. Against PySCF's r²SCAN with all electrons in 11 small molecules, the gradients at In, Ga and Zn were on average 10 to 12% too small with the usual potentials, and 2 to 4% with semicore ones, which free the next s and p shells. With either they were about 4% too small at O, and 3% too large at H. In four cells of amorphous InGaZnO₄, semicore potentials raised In's by 10%, Ga's by 9% and Zn's by 4%. No value here is corrected for that. In five defects' cells with the usual potentials, a cutoff of 600 eV or four k-points moved an element's in r²SCAN by under 1% on average. No larger cell was tried, and no second code has repeated a film. Against seven measured couplings of Zn, Ga and O in crystalline oxides and hydroxides, r²SCAN's median miss was 20%, which misses our bar of 15%, LAK's 20% and HSE06's 18%. r²SCAN's were 20 to 26% too small at three Ga, 43% at the one Zn, and up to 17% too large at three O. With semicore potentials, which we tried afterwards, its median miss was 18%. We found none at In or H, or in a film. Sites with no such form, which can be most of them, give no value. Two sites that lead to one form count once, and a quantity is over those that have it in all its methods. The methods share their atoms, so they can agree on a difference that is only the sample's scatter."], "members": [{"member": "In:Ga:Zn = 2:0:1, cooled at 30 K/ps", "note": "Over 35 values, with a standard error of about 0.21. In 11, the form lies over another that a wider search found at its site. In 13, the form leaves a lasting rearrangement of the film. In 1, the form relaxes to another structure in HSE06.", "r²SCAN": 3.15, "LAK": 2.94, "HSE06": 3.31}, {"member": "In:Ga:Zn = 2:1:1, cooled at 10 K/ps", "note": "Over 34 values, with a standard error of about 0.24. In 4, the form lies over another that a wider search found at its site. In 1, the form relaxes to another structure in HSE06. In 16, the form leaves a lasting rearrangement of the film.", "r²SCAN": 3.49, "LAK": 3.28, "HSE06": 3.63}, {"member": "In:Ga:Zn = 2:3:1, cooled at 10 K/ps", "note": "Over 36 values, with a standard error of about 0.23. In 15, the form leaves a lasting rearrangement of the film. In 6, the form lies over another that a wider search found at its site.", "r²SCAN": 4.13, "LAK": 3.89, "HSE06": 4.29}], "agreement": {"margin": 0.35, "all methods": {"on_each_member's_sign": {"agree": 3, "disagree": 0}, "on_each_pair's_order": {"agree": 2, "disagree": 0, "too_close_to_tell": 1}}, "LAK against r²SCAN": {"on_each_member's_sign": {"agree": 3, "disagree": 0}, "on_each_pair's_order": {"agree": 2, "disagree": 0, "too_close_to_tell": 1}, "mean_difference": -0.22, "mean_absolute_difference_as_percent_of_the_mean_size": 6.1, "mean_absolute_difference_in_changes_between_members_as_percent_of_their_mean_size": 3.1}, "HSE06 against r²SCAN": {"on_each_member's_sign": {"agree": 3, "disagree": 0}, "on_each_pair's_order": {"agree": 2, "disagree": 0, "too_close_to_tell": 1}, "mean_difference": 0.153, "mean_absolute_difference_as_percent_of_the_mean_size": 4.3, "mean_absolute_difference_in_changes_between_members_as_percent_of_their_mean_size": 2.0}}}, {"quantity": "the mean over a film of the size of ¹⁷O's C_Q at the most changed O within 4 Å at charge 0, in MHz", "methods_and_checks": ["Plane-wave PAW DFT in VASP 6.6.1, with the potentials In_d, Ga_d_GW, Zn, O and H, at 450 eV, in a periodic amorphous cell of about 72 metal atoms, made self-consistent at the one k-point (¼, ¼, ¼). Each run begins with a rough one in PBEsol, which in a charged cell gives a BRMIX warning, as it starts from neutral atoms. Every run is a single point at a structure that r²SCAN relaxed in our DFT code, in a cell that a learned potential had quenched. A defect's structure is a minimum from a search about one site. It needn't be the lowest there, nor its charge the stable one. The cell has one defect for about 100 O, and a uniform background cancels any charge. Its O are matched to the perfect film's by the least movement, which also names any vacant site, and a distance from the defect is from the nearest of that site and its H. r²SCAN and LAK are meta-GGAs, and HSE06 is a screened hybrid. A quadrupole coupling, as NMR sees it, is C_Q = eQV_zz/h, where V_zz is the largest principal value in size of the electric field gradient at the nucleus, with the atoms at rest and no spin. η is that tensor's asymmetry, from 0 to 1, and near 1 the sign of C_Q means little. Q is 2.85783 for ²H, −25.58 for ¹⁷O, 772 for ¹¹⁵In, 107 for ⁷¹Ga and 122 for ⁶⁷Zn, in mb (Pyykkö, Mol. Phys. 116, 1328, 2018), the last good to 8%. The cores are frozen, so their polarisation is left out. The atoms described are any H, any hydroxyl's O, the nearest metal to any H on metal and, where electrons are trapped, the nearby metal or pair of metals whose spheres gain most s electrons in r²SCAN. Beside an H, those must also match the metals that hold the electrons in our DFT code. If that leaves no O or no metal, the most changed one is added, which is that within 4 Å whose 1s level the defect moves most, up or down. In, Ga and Zn count as bonded to O within 2.65, 2.35 and 2.5 Å, and to H within 2.45, 2.2 and 2.25, and H to O within 1.3. Against PySCF's r²SCAN with all electrons in 11 small molecules, the gradients at In, Ga and Zn were on average 10 to 12% too small with the usual potentials, and 2 to 4% with semicore ones, which free the next s and p shells. With either they were about 4% too small at O, and 3% too large at H. In four cells of amorphous InGaZnO₄, semicore potentials raised In's by 10%, Ga's by 9% and Zn's by 4%. No value here is corrected for that. In five defects' cells with the usual potentials, a cutoff of 600 eV or four k-points moved an element's in r²SCAN by under 1% on average. No larger cell was tried, and no second code has repeated a film. Against seven measured couplings of Zn, Ga and O in crystalline oxides and hydroxides, r²SCAN's median miss was 20%, which misses our bar of 15%, LAK's 20% and HSE06's 18%. r²SCAN's were 20 to 26% too small at three Ga, 43% at the one Zn, and up to 17% too large at three O. With semicore potentials, which we tried afterwards, its median miss was 18%. We found none at In or H, or in a film. Sites with no such form, which can be most of them, give no value. Two sites that lead to one form count once, and a quantity is over those that have it in all its methods. The methods share their atoms, so they can agree on a difference that is only the sample's scatter."], "members": [{"member": "In:Ga:Zn = 2:0:1, cooled at 30 K/ps", "note": "Over 23 values, with a standard error of about 0.31. In 9, the form is shallow in r²SCAN, and may ionise in a larger cell. In 7, the form leaves a lasting rearrangement of the film. In 2, the form relaxes to another structure in HSE06.", "r²SCAN": 3.36, "LAK": 3.14, "HSE06": 3.53}, {"member": "In:Ga:Zn = 2:1:1, cooled at 10 K/ps", "note": "Over 33 values, with a standard error of about 0.20. In 4, the form leaves a lasting rearrangement of the film. In 3, the form is shallow in r²SCAN, and may ionise in a larger cell. In 1, the form lies over another that a wider search found at its site.", "r²SCAN": 3.2, "LAK": 3.01, "HSE06": 3.35}, {"member": "In:Ga:Zn = 2:3:1, cooled at 10 K/ps", "note": "Over 32 values, with a standard error of about 0.20. In 1, the form is shallow in r²SCAN, and may ionise in a larger cell. In 3, the form leaves a lasting rearrangement of the film.", "r²SCAN": 4.05, "LAK": 3.79, "HSE06": 4.23}], "agreement": {"margin": 0.44, "all methods": {"on_each_member's_sign": {"agree": 3, "disagree": 0}, "on_each_pair's_order": {"agree": 2, "disagree": 0, "too_close_to_tell": 1}}, "LAK against r²SCAN": {"on_each_member's_sign": {"agree": 3, "disagree": 0}, "on_each_pair's_order": {"agree": 2, "disagree": 0, "too_close_to_tell": 1}, "mean_difference": -0.223, "mean_absolute_difference_as_percent_of_the_mean_size": 6.3, "mean_absolute_difference_in_changes_between_members_as_percent_of_their_mean_size": 8.2}, "HSE06 against r²SCAN": {"on_each_member's_sign": {"agree": 3, "disagree": 0}, "on_each_pair's_order": {"agree": 2, "disagree": 0, "too_close_to_tell": 1}, "mean_difference": 0.167, "mean_absolute_difference_as_percent_of_the_mean_size": 4.7, "mean_absolute_difference_in_changes_between_members_as_percent_of_their_mean_size": 3.5}}}, {"quantity": "the mean over a film of the size of ⁶⁷Zn's C_Q at the most changed metal within 4 Å at charge +2, in MHz", "methods_and_checks": ["Plane-wave PAW DFT in VASP 6.6.1, with the potentials In_d, Ga_d_GW, Zn, O and H, at 450 eV, in a periodic amorphous cell of about 72 metal atoms, made self-consistent at the one k-point (¼, ¼, ¼). Each run begins with a rough one in PBEsol, which in a charged cell gives a BRMIX warning, as it starts from neutral atoms. Every run is a single point at a structure that r²SCAN relaxed in our DFT code, in a cell that a learned potential had quenched. A defect's structure is a minimum from a search about one site. It needn't be the lowest there, nor its charge the stable one. The cell has one defect for about 100 O, and a uniform background cancels any charge. Its O are matched to the perfect film's by the least movement, which also names any vacant site, and a distance from the defect is from the nearest of that site and its H. r²SCAN and LAK are meta-GGAs, and HSE06 is a screened hybrid. A quadrupole coupling, as NMR sees it, is C_Q = eQV_zz/h, where V_zz is the largest principal value in size of the electric field gradient at the nucleus, with the atoms at rest and no spin. η is that tensor's asymmetry, from 0 to 1, and near 1 the sign of C_Q means little. Q is 2.85783 for ²H, −25.58 for ¹⁷O, 772 for ¹¹⁵In, 107 for ⁷¹Ga and 122 for ⁶⁷Zn, in mb (Pyykkö, Mol. Phys. 116, 1328, 2018), the last good to 8%. The cores are frozen, so their polarisation is left out. The atoms described are any H, any hydroxyl's O, the nearest metal to any H on metal and, where electrons are trapped, the nearby metal or pair of metals whose spheres gain most s electrons in r²SCAN. Beside an H, those must also match the metals that hold the electrons in our DFT code. If that leaves no O or no metal, the most changed one is added, which is that within 4 Å whose 1s level the defect moves most, up or down. In, Ga and Zn count as bonded to O within 2.65, 2.35 and 2.5 Å, and to H within 2.45, 2.2 and 2.25, and H to O within 1.3. Against PySCF's r²SCAN with all electrons in 11 small molecules, the gradients at In, Ga and Zn were on average 10 to 12% too small with the usual potentials, and 2 to 4% with semicore ones, which free the next s and p shells. With either they were about 4% too small at O, and 3% too large at H. In four cells of amorphous InGaZnO₄, semicore potentials raised In's by 10%, Ga's by 9% and Zn's by 4%. No value here is corrected for that. In five defects' cells with the usual potentials, a cutoff of 600 eV or four k-points moved an element's in r²SCAN by under 1% on average. No larger cell was tried, and no second code has repeated a film. Against seven measured couplings of Zn, Ga and O in crystalline oxides and hydroxides, r²SCAN's median miss was 20%, which misses our bar of 15%, LAK's 20% and HSE06's 18%. r²SCAN's were 20 to 26% too small at three Ga, 43% at the one Zn, and up to 17% too large at three O. With semicore potentials, which we tried afterwards, its median miss was 18%. We found none at In or H, or in a film. Sites with no such form, which can be most of them, give no value. Two sites that lead to one form count once, and a quantity is over those that have it in all its methods. The methods share their atoms, so they can agree on a difference that is only the sample's scatter."], "members": [{"member": "In:Ga:Zn = 2:0:1, cooled at 30 K/ps", "note": "Over 11 values, with a standard error of about 5.0. In 4, the form leaves a lasting rearrangement of the film. In 6, the form lies over another that a wider search found at its site.", "r²SCAN": 37.1, "LAK": 37.7, "HSE06": 37.8}, {"member": "In:Ga:Zn = 2:1:1, cooled at 10 K/ps", "note": "Over 12 values, with a standard error of about 4.1. In 1, the form lies over another that a wider search found at its site. In 1, the form relaxes to another structure in HSE06. In 7, the form leaves a lasting rearrangement of the film.", "r²SCAN": 32.9, "LAK": 33.4, "HSE06": 33.7}, {"member": "In:Ga:Zn = 2:3:1, cooled at 10 K/ps", "note": "Over 4 values, with a standard error of about 2.1. In 2, the form leaves a lasting rearrangement of the film.", "r²SCAN": 22.8, "LAK": 23.1, "HSE06": 23.5}], "agreement": {"margin": 7.1, "all methods": {"on_each_member's_sign": {"agree": 3, "disagree": 0}, "on_each_pair's_order": {"agree": 2, "disagree": 0, "too_close_to_tell": 1}}, "LAK against r²SCAN": {"on_each_member's_sign": {"agree": 3, "disagree": 0}, "on_each_pair's_order": {"agree": 2, "disagree": 0, "too_close_to_tell": 1}, "mean_difference": 0.467, "mean_absolute_difference_as_percent_of_the_mean_size": 1.5, "mean_absolute_difference_in_changes_between_members_as_percent_of_their_mean_size": 2.1}, "HSE06 against r²SCAN": {"on_each_member's_sign": {"agree": 3, "disagree": 0}, "on_each_pair's_order": {"agree": 2, "disagree": 0, "too_close_to_tell": 1}, "mean_difference": 0.733, "mean_absolute_difference_as_percent_of_the_mean_size": 2.4, "mean_absolute_difference_in_changes_between_members_as_percent_of_their_mean_size": 0.7}}}, {"quantity": "the mean over a film of the size of ⁷¹Ga's C_Q at a metal with a share of the trapped electrons at charge 0, in MHz", "methods_and_checks": ["Plane-wave PAW DFT in VASP 6.6.1, with the potentials In_d, Ga_d_GW, Zn, O and H, at 450 eV, in a periodic amorphous cell of about 72 metal atoms, made self-consistent at the one k-point (¼, ¼, ¼). Each run begins with a rough one in PBEsol, which in a charged cell gives a BRMIX warning, as it starts from neutral atoms. Every run is a single point at a structure that r²SCAN relaxed in our DFT code, in a cell that a learned potential had quenched. A defect's structure is a minimum from a search about one site. It needn't be the lowest there, nor its charge the stable one. The cell has one defect for about 100 O, and a uniform background cancels any charge. Its O are matched to the perfect film's by the least movement, which also names any vacant site, and a distance from the defect is from the nearest of that site and its H. r²SCAN and LAK are meta-GGAs, and HSE06 is a screened hybrid. A quadrupole coupling, as NMR sees it, is C_Q = eQV_zz/h, where V_zz is the largest principal value in size of the electric field gradient at the nucleus, with the atoms at rest and no spin. η is that tensor's asymmetry, from 0 to 1, and near 1 the sign of C_Q means little. Q is 2.85783 for ²H, −25.58 for ¹⁷O, 772 for ¹¹⁵In, 107 for ⁷¹Ga and 122 for ⁶⁷Zn, in mb (Pyykkö, Mol. Phys. 116, 1328, 2018), the last good to 8%. The cores are frozen, so their polarisation is left out. The atoms described are any H, any hydroxyl's O, the nearest metal to any H on metal and, where electrons are trapped, the nearby metal or pair of metals whose spheres gain most s electrons in r²SCAN. Beside an H, those must also match the metals that hold the electrons in our DFT code. If that leaves no O or no metal, the most changed one is added, which is that within 4 Å whose 1s level the defect moves most, up or down. In, Ga and Zn count as bonded to O within 2.65, 2.35 and 2.5 Å, and to H within 2.45, 2.2 and 2.25, and H to O within 1.3. Against PySCF's r²SCAN with all electrons in 11 small molecules, the gradients at In, Ga and Zn were on average 10 to 12% too small with the usual potentials, and 2 to 4% with semicore ones, which free the next s and p shells. With either they were about 4% too small at O, and 3% too large at H. In four cells of amorphous InGaZnO₄, semicore potentials raised In's by 10%, Ga's by 9% and Zn's by 4%. No value here is corrected for that. In five defects' cells with the usual potentials, a cutoff of 600 eV or four k-points moved an element's in r²SCAN by under 1% on average. No larger cell was tried, and no second code has repeated a film. Against seven measured couplings of Zn, Ga and O in crystalline oxides and hydroxides, r²SCAN's median miss was 20%, which misses our bar of 15%, LAK's 20% and HSE06's 18%. r²SCAN's were 20 to 26% too small at three Ga, 43% at the one Zn, and up to 17% too large at three O. With semicore potentials, which we tried afterwards, its median miss was 18%. We found none at In or H, or in a film. Sites with no such form, which can be most of them, give no value. Two sites that lead to one form count once, and a quantity is over those that have it in all its methods. The methods share their atoms, so they can agree on a difference that is only the sample's scatter."], "members": [{"member": "In:Ga:Zn = 2:1:1, cooled at 10 K/ps", "note": "Over 21 values, with a standard error of about 1.2. In 1, the form is shallow in r²SCAN, and may ionise in a larger cell.", "r²SCAN": 19.4, "LAK": 20.1, "HSE06": 20.2}, {"member": "In:Ga:Zn = 2:3:1, cooled at 10 K/ps", "note": "Over 32 values, with a standard error of about 1.4. In 4, the form leaves a lasting rearrangement of the film.", "r²SCAN": 18.5, "LAK": 19.5, "HSE06": 19.3}], "agreement": {"margin": 2.0, "all methods": {"on_each_member's_sign": {"agree": 2, "disagree": 0}, "on_each_pair's_order": {"agree": 0, "disagree": 0, "too_close_to_tell": 1}}, "LAK against r²SCAN": {"on_each_member's_sign": {"agree": 2, "disagree": 0}, "on_each_pair's_order": {"agree": 0, "disagree": 0, "too_close_to_tell": 1}, "mean_difference": 0.85, "mean_absolute_difference_as_percent_of_the_mean_size": 4.5, "mean_absolute_difference_in_changes_between_members_as_percent_of_their_mean_size": null}, "HSE06 against r²SCAN": {"on_each_member's_sign": {"agree": 2, "disagree": 0}, "on_each_pair's_order": {"agree": 0, "disagree": 0, "too_close_to_tell": 1}, "mean_difference": 0.8, "mean_absolute_difference_as_percent_of_the_mean_size": 4.2, "mean_absolute_difference_in_changes_between_members_as_percent_of_their_mean_size": null}}}, {"quantity": "the mean over a film of the size of ⁷¹Ga's C_Q at the most changed metal within 4 Å at charge +2, in MHz", "methods_and_checks": ["Plane-wave PAW DFT in VASP 6.6.1, with the potentials In_d, Ga_d_GW, Zn, O and H, at 450 eV, in a periodic amorphous cell of about 72 metal atoms, made self-consistent at the one k-point (¼, ¼, ¼). Each run begins with a rough one in PBEsol, which in a charged cell gives a BRMIX warning, as it starts from neutral atoms. Every run is a single point at a structure that r²SCAN relaxed in our DFT code, in a cell that a learned potential had quenched. A defect's structure is a minimum from a search about one site. It needn't be the lowest there, nor its charge the stable one. The cell has one defect for about 100 O, and a uniform background cancels any charge. Its O are matched to the perfect film's by the least movement, which also names any vacant site, and a distance from the defect is from the nearest of that site and its H. r²SCAN and LAK are meta-GGAs, and HSE06 is a screened hybrid. A quadrupole coupling, as NMR sees it, is C_Q = eQV_zz/h, where V_zz is the largest principal value in size of the electric field gradient at the nucleus, with the atoms at rest and no spin. η is that tensor's asymmetry, from 0 to 1, and near 1 the sign of C_Q means little. Q is 2.85783 for ²H, −25.58 for ¹⁷O, 772 for ¹¹⁵In, 107 for ⁷¹Ga and 122 for ⁶⁷Zn, in mb (Pyykkö, Mol. Phys. 116, 1328, 2018), the last good to 8%. The cores are frozen, so their polarisation is left out. The atoms described are any H, any hydroxyl's O, the nearest metal to any H on metal and, where electrons are trapped, the nearby metal or pair of metals whose spheres gain most s electrons in r²SCAN. Beside an H, those must also match the metals that hold the electrons in our DFT code. If that leaves no O or no metal, the most changed one is added, which is that within 4 Å whose 1s level the defect moves most, up or down. In, Ga and Zn count as bonded to O within 2.65, 2.35 and 2.5 Å, and to H within 2.45, 2.2 and 2.25, and H to O within 1.3. Against PySCF's r²SCAN with all electrons in 11 small molecules, the gradients at In, Ga and Zn were on average 10 to 12% too small with the usual potentials, and 2 to 4% with semicore ones, which free the next s and p shells. With either they were about 4% too small at O, and 3% too large at H. In four cells of amorphous InGaZnO₄, semicore potentials raised In's by 10%, Ga's by 9% and Zn's by 4%. No value here is corrected for that. In five defects' cells with the usual potentials, a cutoff of 600 eV or four k-points moved an element's in r²SCAN by under 1% on average. No larger cell was tried, and no second code has repeated a film. Against seven measured couplings of Zn, Ga and O in crystalline oxides and hydroxides, r²SCAN's median miss was 20%, which misses our bar of 15%, LAK's 20% and HSE06's 18%. r²SCAN's were 20 to 26% too small at three Ga, 43% at the one Zn, and up to 17% too large at three O. With semicore potentials, which we tried afterwards, its median miss was 18%. We found none at In or H, or in a film. Sites with no such form, which can be most of them, give no value. Two sites that lead to one form count once, and a quantity is over those that have it in all its methods. The methods share their atoms, so they can agree on a difference that is only the sample's scatter."], "members": [{"member": "In:Ga:Zn = 2:1:1, cooled at 10 K/ps", "note": "Over 5 values, with a standard error of about 5.6. In 3, the form leaves a lasting rearrangement of the film. In 2, the form lies over another that a wider search found at its site.", "r²SCAN": 25.6, "LAK": 25.7, "HSE06": 26.5}, {"member": "In:Ga:Zn = 2:3:1, cooled at 10 K/ps", "note": "Over 18 values, with a standard error of about 3.7. In 8, the form leaves a lasting rearrangement of the film. In 2, the form lies over another that a wider search found at its site.", "r²SCAN": 24.2, "LAK": 24.3, "HSE06": 25.1}], "agreement": {"margin": 8.0, "all methods": {"on_each_member's_sign": {"agree": 2, "disagree": 0}, "on_each_pair's_order": {"agree": 0, "disagree": 0, "too_close_to_tell": 1}}, "LAK against r²SCAN": {"on_each_member's_sign": {"agree": 2, "disagree": 0}, "on_each_pair's_order": {"agree": 0, "disagree": 0, "too_close_to_tell": 1}, "mean_difference": 0.1, "mean_absolute_difference_as_percent_of_the_mean_size": 0.4, "mean_absolute_difference_in_changes_between_members_as_percent_of_their_mean_size": null}, "HSE06 against r²SCAN": {"on_each_member's_sign": {"agree": 2, "disagree": 0}, "on_each_pair's_order": {"agree": 0, "disagree": 0, "too_close_to_tell": 1}, "mean_difference": 0.9, "mean_absolute_difference_as_percent_of_the_mean_size": 3.6, "mean_absolute_difference_in_changes_between_members_as_percent_of_their_mean_size": null}}}]}